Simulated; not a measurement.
{"defect": "a vacancy of O", "place": "2.0 Å from the electrode's outer plane at interface 1", "stack": "monoclinic HfO₂(010) between TiN(001) electrodes", "series": ["A vacancy of O (3-fold in the interior), in a stack of monoclinic HfO₂(010) between TiN(001) electrodes, by its depth", "A vacancy of O at the interface, for monoclinic HfO₂ between electrodes, by the electrode", "A vacancy of O (4-fold in the interior), in a stack of monoclinic HfO₂(010) between TiN(001) electrodes, by its depth"], "model": "The clean cell has 288 atoms and an area of 107 Å², with sides of 10.6 and 10.7 Å. It repeats the electrode and the oxide with no vacuum, so it's a shorted capacitor with two interfaces, whose outer planes of metal are 21.5 Å apart. The electrode is 5 atomic planes of rock-salt TiN(001). It's strained by +2.5% and −3.0% in the plane, to fit the oxide, which has r²SCAN's lattice. The oxide has its exact formula, with no further oxygen for the electrode. From interface 1 to 2, its planes of 8 cations have 12, 12, 16, 16, 16, 16, 13 and 11 O atoms before, between and after them. The electrode has drawn O outwards, so that the oxide's outer layers are rebuilt and have O vacancies of their own. The learned potential PET-MAD annealed its faces from 2200 K, with springs that kept the electrode whole and the layers from mixing. r²SCAN took the lowest of 3 such stacks, tried 14 local disturbances on it (none of the last round lowered it by over 0.06 eV), and relaxed its atoms and period. It is one model, and a real interface has many structures. ", "method": "Plane-wave PAW DFT, with waves that fade out about a cutoff of 510 eV and end at 561, a shifted 2×2×1 k-mesh and 0.2 eV of Gaussian smearing, extrapolated to none. The meta-GGA r²SCAN relaxed all the atoms. The screened hybrid HSE06, the meta-GGA LAK and the GGA PBEsol are single points on its structures. Each functional's last run had a search for lower electronic states, and a free spin unless a note says otherwise. A hybrid gives the oxide the widest gap of these, and is the least suited to the metal. The learned potential PET-MAD relaxed 11 starts at this site. r²SCAN relaxed 3 of the resulting forms. Before r²SCAN's lowest form was chosen, another learned potential relaxed 64 distortions of the best so far, which gave no new form to try. The lattice is the clean stack's. Every formation energy includes r²SCAN's step to a 4×4×1 mesh, which is −0.03 eV. The oxide's band edges are its bulk's in the same functional, lined up by the potential at its inner atoms. The cell is neutral, so any charge on the defect comes from the electrodes, whose Fermi level sets it. Every value is for this cell's 9.4 × 10¹³ defects per cm², with no correction to a lone defect. Inside the oxide that density favours smaller charges, lowers a positive defect's levels and raises a negative one's. No value has vibrations or temperature.", "known_errors": "Against 10 measured barriers for electrons, in stacks with stoichiometric interfaces, HSE06 was 1.34 eV off on average (42% of their size), mostly too low. That failed our check, as it did no better between like cases than predicting no change. Against 8 measured barriers for electrons, in stacks with oxidised interfaces, HSE06 was 0.80 eV off on average (25% of their size), mostly too low. That failed our check, as it did no better between like cases than predicting no change. A defect's shift of the barrier had the measured sign in 9 of 9 cases in HSE06, as a median over sites, though 7 of those medians were under 0.1 eV. No formation energy or size of a shift was checked. Where this model's barriers differ from a real gate's, a defect inside the oxide can take another charge there, and its energy differs by about its charge times that. In r²SCAN, doubling the cell's area (at one k-point) lowered the formation energies of charged defects inside the oxide by 0.07 to 0.21 eV in HfO₂ (four cases, averaging 3.5% of their mean size) and by 0.4 to 0.5 eV in SiO₂ (three, 23%). It moved two in amorphous Al₂O₃ by −0.1 and +0.7 eV, the second of which had rebuilt the small cell's glass, and two at an interface by up to 0.06 eV. A harder search, from other random starts, agreed within 0.02 eV in 22 of 23 sampled cases, and lowered one O vacancy in a glass by 1.4 eV (23%). Both used only PET-MAD. Further starts from another learned potential lowered 5 of 50 cases by over 0.1 eV, by a median of 0.4 eV (19%) and up to 4.8, and the method says whether this case had those. No search annealed, so a lower form can still be missed, above all in a glass.", "notes": ["The clean oxide has filled states of its own in its gap, 0.6 eV under the Fermi level in r²SCAN."], "conventions": "A formation energy exchanges atoms with O₂ molecules. Edges and peaks count from the Fermi level, and the near atoms' places from the defect, with z rising through the oxide from interface 1 to 2. The barrier runs from the Fermi level to the oxide's conduction edge. The bands' shift fades towards a far electrode because the two are shorted. The barrier's shift follows that of the bands back to the nearer interface, and a positive one raises the electrode's effective work function. A peak is one in the density of Kohn–Sham states on the oxide's atoms near the defect, between −5 and +2.8 eV, and isn't a charge transition level. An orbital of both spins that lay wholly on those atoms would count as two states. The energy of moving this site's O atom elsewhere is the vacancy's formation energy plus that of the O in its new place, in a separate cell with r²SCAN's structure, so the two don't interact. A negative scavenging energy means that the electrode's interior would take it. An O that is added at the interface often takes another's site and pushes that one along it or into the oxide, so its energy depends on this model's structure.", "the_site_in_the_clean_stack_in_r²SCAN": [{"atom": "O126", "bonds_angstrom": ["Hf 1.97", "Hf 2.06", "Ti 2.10", "Hf 2.78"], "bader_charge": -1.33}], "formation_energy_eV": {"HSE06": 5.55, "LAK": 5.52, "r²SCAN": 5.74, "PBEsol": 5.48}, "scavenging_energies_eV": {"on an inner site of the electrode's N, which is pushed towards the interface or into it": {"HSE06": 5.92, "LAK": 5.78, "r²SCAN": 5.83, "PBEsol": 5.43}, "in a vacancy of N that the electrode already has": {"HSE06": 1.54, "LAK": 1.08, "r²SCAN": 1.17, "PBEsol": 1.23}}, "shift_of_that_barrier_eV": {"HSE06": -0.08, "LAK": -0.07, "r²SCAN": -0.08, "PBEsol": -0.08}, "agreement_of_the_functionals": {"formation_energy": "the same sign in all, with a spread of 0.26 eV, or 5% of its mean size", "shift_of_the_barrier": "the same sign in all, with a spread of 0.01 eV, or 13% of its mean size"}, "relaxed_structure": {"r²SCAN": {"bonds_angstrom": {"Hf134": {"O138": 2.03, "O127": 2.04, "O137": 2.16, "O146": 2.2, "N106": 2.51, "O121": 2.59}, "Hf129": {"O123": 2.02, "O137": 2.16, "O145": 2.2, "O122": 2.21, "N101": 2.44, "O141": 2.47, "O125": 2.72}, "Ti105": {"N75": 2.05, "N106": 2.06, "N101": 2.09, "N102": 2.12, "N98": 2.16}, "Hf136": {"O128": 1.96, "O141": 2.09, "O140": 2.12, "O146": 2.14, "O123": 2.17, "O151": 2.25, "N102": 2.88}}, "distances_across_the_vacancy_angstrom": {"Hf134–Ti105": {"now": 3.1, "clean": 3.15}, "Hf129–Hf136": {"now": 3.25, "clean": 3.31}, "Hf129–Ti105": {"now": 3.15, "clean": 3.41}, "Hf134–Hf136": {"now": 3.43, "clean": 3.49}, "Hf134–Hf129": {"now": 3.24, "clean": 3.86}, "Ti105–Hf136": {"now": 3.97, "clean": 4.02}}, "new_bonds_between_host_atoms_angstrom": {"Hf134–O137": 2.16}, "largest_move_of_a_host_atom_angstrom": {"within 5 Å": 1.13, "beyond": 0.13}, "near_atoms_angstrom": {"Hf134": [-1.4, 0.75, 0.54], "Hf129": [1.66, -0.32, 0.6], "O137": [0.45, 1.16, 1.59], "Ti105": [0.06, 0.04, -2.1], "O146": [-2.2, -1.26, 0.13], "O141": [0.14, -1.33, 2.26], "O123": [1.39, -2.28, 0.17], "N106": [-1.93, 0.54, -1.9], "Hf136": [-0.66, -2.58, 0.8], "N101": [2.09, -0.37, -1.8], "N102": [-0.26, -2.06, -2.0], "N98": [0.4, 2.17, -2.05], "O122": [2.55, 1.64, 0.12], "O127": [-1.71, 2.72, 0.07], "O138": [-2.11, 0.53, 2.43], "Ti118": [-2.24, -1.62, -2.09], "Ti104": [2.36, 1.7, -2.08], "O145": [2.73, -1.06, 2.39], "O121": [-3.96, 0.98, 0.2], "N75": [0.08, 0.06, -4.15], "O140": [-2.28, -2.97, 2.11], "O125": [4.3, -0.75, 0.08], "O128": [-0.59, -4.34, -0.07], "O151": [0.26, -3.9, 2.38]}}}, "electrons": {"HSE06": {"oxide_edges_nearest_the_defect_in_the_clean_stack_eV": {"valence": -4.67}, "those_edges_as_the_layer_of_defects_shifts_them_eV": {"valence": -4.7, "conduction": 0.98}, "peaks_that_it_adds_in_that_gap": [{"eV": -1.54, "state": "filled", "states_on_the_near_atoms": 1.1, "mostly_on": ["Hf134", "Hf129"]}], "bader_electrons_gained_by_the_electrode": 0.26, "bader_charges": {"Hf134": 2.22, "Hf129": 2.25, "Ti105": 1.73, "Hf136": 2.7}, "their_changes_from_the_clean_stack": {"Hf134": -0.47, "Hf129": -0.5, "Ti105": -0.2, "Hf136": -0.07}, "spin_on_the_near_atoms_muB": 0.0, "shift_of_the_oxide's_bands_eV_by_distance_from_that_interface": {"5 Å": -0.03, "8 Å": -0.07, "11 Å": -0.05, "14 Å": -0.05, "17 Å": -0.04}}, "LAK": {"oxide_edges_nearest_the_defect_in_the_clean_stack_eV": {"valence": -3.98}, "those_edges_as_the_layer_of_defects_shifts_them_eV": {"valence": -4.0, "conduction": 0.81}, "peaks_that_it_adds_in_that_gap": [{"eV": -1.29, "state": "filled", "states_on_the_near_atoms": 1.1, "mostly_on": ["Hf134", "Hf129"]}], "bader_electrons_gained_by_the_electrode": 0.21, "bader_charges": {"Hf134": 2.2, "Hf129": 2.23, "Ti105": 1.77, "Hf136": 2.71}, "their_changes_from_the_clean_stack": {"Hf134": -0.5, "Hf129": -0.53, "Ti105": -0.18, "Hf136": -0.06}, "spin_on_the_near_atoms_muB": 0.0, "shift_of_the_oxide's_bands_eV_by_distance_from_that_interface": {"5 Å": -0.01, "8 Å": -0.06, "11 Å": -0.04, "14 Å": -0.04, "17 Å": -0.03}}, "r²SCAN": {"oxide_edges_nearest_the_defect_in_the_clean_stack_eV": {"valence": -3.81}, "those_edges_as_the_layer_of_defects_shifts_them_eV": {"valence": -3.83, "conduction": 0.75}, "peaks_that_it_adds_in_that_gap": [{"eV": -1.16, "state": "filled", "states_on_the_near_atoms": 1.1, "mostly_on": ["Hf134", "Hf129"]}], "bader_electrons_gained_by_the_electrode": 0.25, "bader_charges": {"Hf134": 2.19, "Hf129": 2.21, "Ti105": 1.69, "Hf136": 2.65}, "their_changes_from_the_clean_stack": {"Hf134": -0.46, "Hf129": -0.5, "Ti105": -0.19, "Hf136": -0.07}, "spin_on_the_near_atoms_muB": 0.0, "shift_of_the_oxide's_bands_eV_by_distance_from_that_interface": {"5 Å": -0.02, "8 Å": -0.07, "11 Å": -0.04, "14 Å": -0.04, "17 Å": -0.03}}, "PBEsol": {"oxide_edges_nearest_the_defect_in_the_clean_stack_eV": {"valence": -3.33}, "those_edges_as_the_layer_of_defects_shifts_them_eV": {"valence": -3.35, "conduction": 0.62}, "peaks_that_it_adds_in_that_gap": [{"eV": -0.94, "state": "filled", "states_on_the_near_atoms": 1.0, "mostly_on": ["Hf134", "Hf129"]}], "bader_electrons_gained_by_the_electrode": 0.27, "bader_charges": {"Hf134": 2.13, "Hf129": 2.13, "Ti105": 1.58, "Hf136": 2.53}, "their_changes_from_the_clean_stack": {"Hf134": -0.41, "Hf129": -0.46, "Ti105": -0.21, "Hf136": -0.08}, "spin_on_the_near_atoms_muB": 0.0, "shift_of_the_oxide's_bands_eV_by_distance_from_that_interface": {"5 Å": -0.02, "8 Å": -0.07, "11 Å": -0.04, "14 Å": -0.04, "17 Å": -0.03}}}, "run_times": ["search of the defect's forms with the learned potential PET-MAD, 5 runs (287 to 289 atoms): 107 to 526 s each on 16 vCPUs (AMD EPYC).", "relaxation with r²SCAN, 22 runs (287 to 289 atoms): 193 to 729 s each on 16 vCPUs (AMD EPYC).", "single point with r²SCAN, 12 runs (287 to 289 atoms): 289 to 1,052 s each on 32 vCPUs (AMD EPYC).", "relaxations with a learned potential, and not DFT, 5 runs (287 to 289 atoms): 9 to 16 s each on one shared H100.", "single point with HSE06, 6 runs (287 to 289 atoms): 215 to 312 s each on one H200.", "single point with LAK, 6 runs (287 to 289 atoms): 754 to 1,077 s each on 32 vCPUs (AMD EPYC, Intel Xeon).", "single point with PBEsol, 6 runs (287 to 289 atoms): 450 to 705 s each on 32 vCPUs (AMD EPYC).", "survey of an interstitial's places with the learned potential PET-MAD, 2 runs (289 atoms): 107 to 192 s each on 16 vCPUs (AMD EPYC)."]}